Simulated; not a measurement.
{"formula": "Mg3Ni20B6", "space_group": "Fm-3m", "property": "vacancy", "of": {"defect": "B vacancy", "charge": 0}, "method": {"name": "r²SCAN supercell, relaxed in a fixed cell", "program": "dft", "known_error": "In 25 pure metals the vacancy's energy was 0.3 eV from the measured one on average and up to 1.1 eV off; no alloy or metallic compound was checked, and of magnetic compounds only two oxides, whose O vacancies were 0.3 and 0.9 eV too high."}, "notes": ["It is in a supercell of 116 atoms that repeats every 10.5 Å.", "In the compound the chemical potential of B is at most its element's, and wherever it is lower, the vacancy costs less by as much."], "caution": "Some of these results are doubtful; see the notes after them.", "values": {"formation_energy_with_its_atom_put_in_its_element_eV": 2.58, "the_same_with_no_atom_moved_eV": 2.64, "element_as": "α-rhombohedral B (space group R-3m)", "change_of_net_moment_muB": null}, "structure": {"cell": {"a": 10.465}, "sites": [["Mg", "4a", 0, 0, 0], ["Mg", "8c", 0.25, 0.25, 0.25], ["Ni", "32f", 0.3854, 0.3854, 0.3854], ["Ni", "48h", 0, 0.1703, 0.1703], ["B", "24e", 0.2708, 0, 0]], "relaxed_in": "r²SCAN", "starting_structure": "a measured one from the Crystallography Open Database"}, "ground_state": {"method": "r²SCAN", "program": "dft", "energy_above_hull_meV_per_atom": 0, "magnetic_order": "none"}, "notes_on_the_results": {"notes": ["Relaxing moves the nearest atoms: 8 Ni by 0.03 Å inwards.", "A learned potential (PET-OMat) gave DFT its first guess, and found no other low minimum by pushing the atoms around this vacancy.", "It came out with a moment of 2.9 μB, which isn't settled, since r²SCAN gives false moments to some non-magnetic metals."]}, "run_times": {"this_property": ["Choice of a supercell: 1 s on 16 vCPUs (Intel Xeon).", "The learned potential PET-OMat, relaxations of a supercell with a vacancy (115 atoms, 1 defect position): 58 s on 16 vCPUs (AMD EPYC).", "r²SCAN relaxation in a fixed cell, 3 runs (3×3×3 k-mesh, 4 steps): from 90 s (116 atoms) to 4.2 min (115 atoms, spin-polarised) on 16 vCPUs (AMD EPYC), summing to 7.5 min.", "r²SCAN single point, 7 runs: from 14 s (29 atoms, 8×8×8 k-mesh) to 14 min (115 atoms, 3×3×3 k-mesh, spin-polarised) on 16 vCPUs (AMD EPYC), summing to 45 min.", "r²SCAN single point (29 atoms, 108 k-points): 19 s on 4 vCPUs (AMD EPYC).", "Together these used 14 vCPU-hours.", "Its runs, timed or not, include those on the perfect crystal, but not any shared ones behind its element's energy."]}}